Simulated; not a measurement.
{"stack_from_the_bottom_up": "NiSi(010) | about 7.5 S atoms per nm² | NiSi(010)", "subject": "The electrical resistance and the adhesion of a join that holds foreign atoms, such as an etch, a precursor or the air leaves, as at the floor of a via in a chip's wiring.", "series": ["Conductors on both sides of about 7.5 S atoms per nm² (what changes is the conductor)", "About 7.5 foreign atoms per nm² between two crystals of NiSi(010) (what changes is their element)"], "method": {"structure": "Plane-wave PAW r²SCAN in our DFT code, at 0 K, with a smooth cutoff centred on 480 eV and no spin–orbit coupling. The slab has 116 atoms and 57 Å², with vacuum beyond it and a dipole correction. Its crystals share one plane lattice, at which each bulk was relaxed along the normal. Each lead's outer planes keep that bulk's spacing, and the upper ones move as one block. The rest was relaxed with 14 k-points in the plane and 0.2 eV of Gaussian smearing, without spin.", "search": "The learned potentials PET-MAD-XS and PET-MAD proposed forms, in 900 relaxations and short anneals. Those varied each crystal's translation and twin, the foreign atoms' places, those of a compound's unlike atoms, and the number of each lead's atoms at its face (by whole formula units), which come from or go to its bulk. 3 of 4 independent searches ended within 0.01 J/m² of PET-MAD's lowest. r²SCAN relaxed 13 forms, and the lowest that kept both leads' crystals whole is given, whose start PET-MAD had put 0.01 J/m² over its own. The faces, their orientation and the repeat were chosen, and the foreign atoms were kept at the join and from forming a gas's molecules, so their loss wasn't tried.", "resistance": "Landauer transmission at zero bias between two semi-infinite perfect crystals, from plane-wave PAW DFT in our DFT code, in r²SCAN, PBEsol and LAK (the meta-GGA of Lebeda, Aschebrock and Kümmel), all on one structure. The junction's potential comes from a slab of 212 atoms, with about 15 Å or more of each crystal, k-points that span 38 Å or more, a Gaussian smearing of 0.1 eV and no search for lower electronic states. Each crystal's potential comes from a bulk run of its own. The plane waves fade out smoothly around 480 eV in r²SCAN, 360 eV in PBEsol and 570 eV in LAK. The conductance per area, G, is averaged over the electrons' energies at 300 K, with the atoms at rest, and is summed over 74 inequivalent k-points in r²SCAN, on a fixed mesh of 12×12. With G₁ and G₂ the perfect crystals' ballistic conductances, the specific resistance is 1/G − (1/G₁ + 1/G₂)/2, a formula that takes the arriving electrons' directions to be randomised. 1 fΩ m² is 10⁻¹⁵ Ω m².", "adhesion": "The work of separation is the least that was found for a cut at the join, with the foreign atoms free to take any place on either face, so a fast crack may need more. The leads' atoms only relax after each such move, though that can rebuild a face. None comes from or goes to the bulk on parting, so the faces keep any vacancies of the join. The potentials relaxed 695 partings, and r²SCAN their best 4. Those came from two independent searches, whose works agreed within 0.01 J/m². They tried other places for the foreign atoms only in cuts that ran among them or within about a plane of the nearest, though then from any depth, and only relaxed the other cuts. Each half keeps the stack's plane lattice, and was shaken and relaxed by r²SCAN, with no other search for reconstructions. The energies are single points with 30 k-points and 0.15 eV of smearing, extrapolated to none, each with a search for lower electronic states, which tries other magnetic orders in r²SCAN only. PBEsol and RPBE use r²SCAN's structures, scaled evenly to their own mean volume of the two leads."}, "checks_and_errors": {"resistance": "This method missed its lab check. On sharp joins of 27 pairs of elemental metals, the main method differed from the resistances measured in cold, mostly sputtered multilayers by a factor of 1.8 on average, with 16 too high, and several off by over threefold. A magnet counted by a quarter of the sum of its two spins' resistances. Without the 4 pairs that mix most in those samples the mean factor was 1.6. Where two pairs' measurements differ by over 75%, it ordered them rightly 83% of the time. Through a layer of h-BN it was many orders of magnitude under the one measurement, whose transferred sheet may not have been in clean contact. We found no usable measurement for a conducting liner, a residue or a compound's join. As a second code, SIESTA with TBtrans repeated 88 of our smaller junctions in PBEsol, on the same structures and by the same formula. Of those, 53 had a liner or residue, and 81 were drawn at random. It gave no result on 2 more. It hadn't finished 2 more. Our DFT code's whole resistance differed from SIESTA's by a median 1.9%, and by at most 17%.", "adhesion": "Works of adhesion missed our lab check, on 12 similar pairs, nearly all with Cu. Clean cells at 0 K differed from the measurements, most of which were made hot, by 99% of their size on average (10 too high).", "our_tests_of_these_stacks": "In 12 stacks, longer leads with refined k-points moved the resistance by under 4%, but by 9% through graphene. In eight, denser k-points moved the work by under 1%. The structure is far less sure. Nearly tied forms have differed twofold in resistance. In ten such joins a repeat of 1.6 to 2 times the area, with nearly the same amount, changed the resistance by a median 11% and by up to 33%. It changed the work by a median 11% and by up to 43%, except that the weakest join's doubled. Those changes include any misses of the searches. In 12 drawn at random, a search of twice the effort from another seed ended over 0.01 J/m² lower twice and higher twice, by up to 0.09 J/m² (about 4% of a typical work). ", "limits": "A join with foreign atoms is in the lowest form that was found with the conductors' faces free to rearrange, and not as a process would leave it. Leads of one conductor are aligned or twinned, so their clean join has no ordinary grain boundary and little or no resistance, whereas two conductors' has its own. The repeat is too small for wide islands. Semilocal functionals can make an oxide or a halide conduct too well."}, "layers_in_r²SCAN": {"lower NiSi": {"crystal": "MnP type", "axes_of_its_indices_A": [5.1, 3.3, 5.6], "surface_cells": 2, "principal_strains_in_the_plane_percent": [0.0, 0.0], "strain_along_the_normal_percent": 0.0}, "S": {"atoms": {"S": 4}, "atoms_per_nm2": 7.0, "range_of_their_heights_A": 0.9}, "upper NiSi": {"crystal": "MnP type", "axes_of_its_indices_A": [5.1, 3.3, 5.6], "surface_cells": 2, "principal_strains_in_the_plane_percent": [0.0, 0.0], "strain_along_the_normal_percent": 0.0, "least_angle_between_its_closest_rows_and_those_of_the_crystal_below_deg": 0}, "the_conductor's_atoms_at_the_join_beyond_two_perfect_faces": 0}, "resistance": {"by_method": {"r²SCAN": {"specific_resistance_fOhm_m2": 2.8, "conductance_per_fOhm_m2": 0.2178, "perfect_crystal's_ballistic_conductance_per_fOhm_m2": 0.557, "percent_of_channels_reflected": 60.9, "change_in_the_resistance_on_every_other_k_point_percent": 0.8}, "PBEsol": {"specific_resistance_fOhm_m2": 2.37, "conductance_per_fOhm_m2": 0.2421, "perfect_crystal's_ballistic_conductance_per_fOhm_m2": 0.569, "percent_of_channels_reflected": 57.5, "change_in_the_resistance_on_every_other_k_point_percent": -0.7}, "LAK": {"specific_resistance_fOhm_m2": 3.17, "conductance_per_fOhm_m2": 0.2011, "perfect_crystal's_ballistic_conductance_per_fOhm_m2": 0.554, "percent_of_channels_reflected": 63.7, "change_in_the_resistance_on_every_other_k_point_percent": 0.8}}, "range_across_methods_as_percent_of_their_mean": 28.6, "what_it_adds_to_a_via_of_10_by_10_nm_in_r²SCAN_ohm": 28.0}, "adhesion": {"the weakest cut": {"work_of_separation_J_m2": {"r²SCAN": 0.78, "PBEsol": 0.92, "RPBE": 0.32}, "S_atoms_on_each_half": {"lower": 2, "upper": 2}, "outer_layers_of_each_relaxed_half_ending_at_its_face": {"lower": "4 Ni + 4 Si / 4 Ni + 4 Si / 2 S", "upper": "4 Ni + 4 Si / 4 Ni + 4 Si / 2 S"}, "work_functions_of_the_parted_faces_in_r²SCAN_eV": {"lower half": 4.9, "upper half": 4.89}}}, "other_low_forms": [{"r²SCAN_energy_over_the_given_form_J_m2": 0.029, "r²SCAN_specific_resistance_fOhm_m2": 3.38}, {"r²SCAN_energy_over_the_given_form_J_m2": 0.151, "the_conductor's_atoms_at_the_join_beyond_two_perfect_faces": 2, "r²SCAN_specific_resistance_fOhm_m2": 1.81}], "with_copper_for_comparison": {"Cu(111) | about 7.5 S atoms per nm² | Cu(111)": {"specific_resistance_fOhm_m2": {"r²SCAN": 0.894, "PBEsol": 0.839, "LAK": 0.945}, "work_of_separation_J_m2": {"r²SCAN": 1.08, "PBEsol": 1.36, "RPBE": 0.44}, "notes": ["On parting, 6 Cu of the leads moved by over 1 Å (up to 2.5), and the work includes whatever that rebuilding gains."]}}, "bonds_and_charges_in_r²SCAN": {"S": {"its_atoms": {"S": {"atoms": 4, "mean_bader_charge_e": -1.15}}, "their_neighbours": {"S-Si": {"shortest_A": 2.26, "within_2.59_A": {"for_each_atom": 2.0, "mean_A": 2.27}}, "S-S": {"shortest_A": 3.75}, "S-Ni": {"shortest_A": 2.26, "within_2.82_A": {"for_each_atom": 2.0, "mean_A": 2.34}}}, "the_leads'_atoms_that_it_touches_beyond_that_range": {"Si": {"atoms": 8, "mean_bader_charge_e": 0.84}, "Ni": {"atoms": 8, "mean_bader_charge_e": -0.32}}}, "the leads' deeper relaxed planes": {"lower NiSi": {"Si": {"atoms": 12, "mean_bader_charge_e": 0.56}, "Ni": {"atoms": 12, "mean_bader_charge_e": -0.54}}, "upper NiSi": {"Ni": {"atoms": 12, "mean_bader_charge_e": -0.54}, "Si": {"atoms": 12, "mean_bader_charge_e": 0.56}}}, "net_bader_charge_e_per_nm2": {"S": -8.1}}, "notes": ["From the bottom up, the repeat's layers of atoms around the S are 4 Ni + 4 Si / 4 Ni + 4 Si / 2 S / 2 S / 4 Ni + 4 Si / 4 Ni + 4 Si, with 1.6, 1.5, 0.9, 1.5 and 1.6 Å between their mean heights. One plane there is crossed by no bond of under 2.6 Å between the leads' atoms."], "structure": {"about": "The relaxed slab. Its first 24 atoms and its next 24 are perfect crystal, which the lower and the upper lead continue.", "cell_A": [[7.5596, 0.0, 0.0], [0.6488, 7.5317, 0.0], [0.0, 0.0, 38.0]], "atoms_A": [["Si", 5.683, 3.921, 9.844], ["Si", 1.579, 0.156, 9.844], ["Si", 6.043, 0.783, 9.844], ["Si", 2.587, 4.549, 9.844], ["Ni", 2.607, 2.285, 9.844], ["Ni", 6.711, 6.051, 9.844], ["Ni", 4.482, 7.474, 9.844], ["Ni", 0.378, 3.708, 9.844], ["Si", 4.123, 1.502, 8.172], ["Si", 0.668, 5.268, 8.172], ["Si", 5.132, 5.895, 8.172], ["Si", 1.027, 2.13, 8.172], ["Ni", 6.333, 2.343, 8.172], ["Ni", 2.878, 6.109, 8.172], ["Ni", 0.0, 0.0, 8.172], ["Ni", 4.104, 3.766, 8.172], ["Si", 5.683, 3.921, 6.5], ["Si", 1.579, 0.156, 6.5], ["Si", 6.043, 0.783, 6.5], ["Si", 2.587, 4.549, 6.5], ["Ni", 2.607, 2.285, 6.5], ["Ni", 6.711, 6.051, 6.5], ["Ni", 4.482, 7.474, 6.5], ["Ni", 0.378, 3.708, 6.5], ["Ni", 0.854, 7.308, 26.849], ["Ni", 4.309, 3.542, 26.849], ["Ni", 6.538, 2.119, 26.849], ["Ni", 3.083, 5.885, 26.849], ["Si", 5.336, 5.672, 26.849], ["Si", 1.232, 1.906, 26.849], ["Si", 4.328, 1.279, 26.849], ["Si", 0.873, 5.044, 26.849], ["Ni", 4.686, 7.25, 28.521], ["Ni", 0.582, 3.484, 28.521], ["Ni", 2.811, 2.062, 28.521], ["Ni", 6.916, 5.827, 28.521], ["Si", 6.248, 0.559, 28.521], ["Si", 2.792, 4.325, 28.521], ["Si", 5.888, 3.698, 28.521], ["Si", 2.433, 7.464, 28.521], ["Ni", 0.854, 7.308, 30.193], ["Ni", 4.309, 3.542, 30.193], ["Ni", 6.538, 2.119, 30.193], ["Ni", 3.083, 5.885, 30.193], ["Si", 5.336, 5.672, 30.193], ["Si", 1.232, 1.906, 30.193], ["Si", 4.328, 1.279, 30.193], ["Si", 0.873, 5.044, 30.193], ["Si", 5.693, 3.974, 16.434], ["Si", 1.589, 0.208, 16.434], ["Si", 6.031, 0.704, 16.399], ["Si", 2.576, 4.47, 16.399], ["Ni", 2.647, 2.235, 16.387], ["Ni", 6.752, 6.0, 16.387], ["Ni", 4.537, 7.486, 16.56], ["Ni", 0.433, 3.72, 16.56], ["Si", 4.105, 1.488, 14.849], ["Si", 0.65, 5.254, 14.849], ["Si", 5.106, 5.919, 14.894], ["Si", 1.002, 2.153, 14.894], ["Ni", 6.319, 2.344, 14.917], ["Ni", 2.864, 6.11, 14.917], ["Ni", 0.006, 0.004, 14.718], ["Ni", 4.11, 3.77, 14.718], ["Si", 5.726, 3.931, 13.159], ["Si", 1.622, 0.165, 13.159], ["Si", 6.013, 0.811, 13.182], ["Si", 2.558, 4.576, 13.182], ["Ni", 2.6, 2.285, 13.175], ["Ni", 6.704, 6.051, 13.175], ["Ni", 4.491, 7.458, 13.165], ["Ni", 0.387, 3.692, 13.165], ["Si", 4.127, 1.507, 11.509], ["Si", 0.671, 5.273, 11.509], ["Si", 5.134, 5.892, 11.504], ["Si", 1.03, 2.126, 11.504], ["Ni", 6.334, 2.347, 11.495], ["Ni", 2.879, 6.113, 11.495], ["Ni", -0.001, 0.007, 11.543], ["Ni", 4.103, 3.773, 11.543], ["Ni", 0.872, 7.362, 20.133], ["Ni", 4.328, 3.596, 20.133], ["Ni", 6.493, 2.165, 20.306], ["Ni", 3.037, 5.931, 20.306], ["Si", 5.259, 5.666, 20.293], ["Si", 1.154, 1.9, 20.293], ["Si", 4.382, 1.283, 20.259], ["Si", 0.927, 5.049, 20.259], ["Ni", 4.692, 7.255, 21.974], ["Ni", 0.588, 3.489, 21.974], ["Ni", 2.812, 2.047, 21.777], ["Ni", 6.916, 5.813, 21.777], ["Si", 6.27, 0.532, 21.799], ["Si", 2.814, 4.298, 21.799], ["Si", 5.874, 3.681, 21.844], ["Si", 2.418, 7.447, 21.844], ["Ni", 0.84, 7.318, 23.529], ["Ni", 4.295, 3.552, 23.529], ["Ni", 6.537, 2.113, 23.518], ["Ni", 3.082, 5.879, 23.518], ["Si", 5.361, 5.64, 23.511], ["Si", 1.257, 1.875, 23.511], ["Si", 4.343, 1.318, 23.535], ["Si", 0.887, 5.084, 23.535], ["Ni", 4.694, 7.247, 25.151], ["Ni", 0.59, 3.481, 25.151], ["Ni", 2.815, 2.062, 25.198], ["Ni", 6.92, 5.828, 25.198], ["Si", 6.244, 0.562, 25.189], ["Si", 2.788, 4.328, 25.189], ["Si", 5.894, 3.699, 25.185], ["Si", 2.438, 7.465, 25.185], ["S", 8.111, 7.324, 17.898], ["S", 0.368, 3.405, 18.795], ["S", 4.007, 3.559, 17.898], ["S", 4.473, 7.171, 18.795]]}, "run_times": ["r²SCAN relaxation of a bulk crystal, in our DFT code (8 atoms): 23 s on 16 vCPUs (AMD EPYC).", "r²SCAN relaxation of the bulk crystals on their common plane lattice, in our DFT code (8 atoms): 51 s on 16 vCPUs (AMD EPYC).", "search for the stack's forms with the learned potentials PET-MAD-XS and PET-MAD, 4 runs (116 to 118 atoms): 1,312 to 3,266 s each on 16 vCPUs (AMD EPYC, Intel Xeon).", "r²SCAN relaxation of the stack, in our DFT code, 13 runs (114 to 120 atoms): 234 to 925 s each on 16 vCPUs (AMD EPYC, AMD EPYC 9R45, Intel Xeon, Intel Xeon 6975P-C).", "r²SCAN single point of a strained bulk crystal, in our DFT code (8 atoms): 81 s on 16 vCPUs (AMD EPYC).", "r²SCAN single point, in our DFT code, 3 runs (116 to 118 atoms): 506 to 681 s each on 32 vCPUs (AMD EPYC, Intel Xeon).", "search for the weakest cut with the learned potentials PET-MAD-XS and PET-MAD, 2 runs (116 atoms): 336 to 364 s each on 16 vCPUs (AMD EPYC, Intel Xeon).", "r²SCAN relaxation of one of the parted halves, in our DFT code, 8 runs (57 to 59 atoms): 57 to 234 s each on 16 vCPUs (AMD EPYC, Intel Xeon, Intel Xeon 6975P-C).", "r²SCAN single point, in our DFT code, 2 runs (58 atoms): 659 to 863 s each on 16 vCPUs (Intel Xeon).", "PBEsol relaxation of a bulk crystal, in our DFT code (8 atoms): 32 s on 16 vCPUs (AMD EPYC).", "PBEsol single point, in our DFT code, 2 runs (58 atoms): 472 to 569 s each on 16 vCPUs (Intel Xeon).", "RPBE relaxation of a bulk crystal, in our DFT code (8 atoms): 24 s on 16 vCPUs (AMD EPYC).", "RPBE single point, in our DFT code, 2 runs (58 atoms): 275 to 375 s each on 16 vCPUs (Intel Xeon).", "PBEsol single point, in our DFT code (116 atoms): 29 s on one H100.", "RPBE single point, in our DFT code (116 atoms): 24 s on one H100.", "r²SCAN transmission in our DFT code, 3 runs (212 to 214 atoms): 82 to 96 s each on one H100.", "PBEsol transmission in our DFT code (212 atoms): 51 s on one H100.", "LAK transmission in our DFT code (212 atoms): 89 s on one H100."]}